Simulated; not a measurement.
{"material": "amorphous SiO₂/largely crystalline HfO₂ with an oxide layer of 75% Sr and 25% Mg", "family": "dipole layers between amorphous silica and largely crystalline hafnia", "design": {"dopant": "Mg", "codopant": "Sr", "share": 75}, "added_cations_1e14_per_cm2": {"Mg": 1.81, "Sr": 5.44}, "method": "Learned potentials made this structure. NEP89 quenched the two films, and PET-MAD relaxed them, and then, with every mass set to 25 u, melted the middle of the stack at 5000 K, held it at 3200 K for 4.5 ps, cooled it to 1400 K in 9 ps and then to 100 K, and relaxed it. r²SCAN at 500 eV (PAW, Γ point, dipole correction) then relaxed it for up to 12 steps, towards 0.12 eV/Å. Atoms tagged 0 stayed where the potentials put them, and those tagged 2 moved as one body. The undoped stacks' and crystalline oxides' values were calculated beforehand in the DFT code, with the same PAW files. A threshold shift is the vacuum step of a blank, which is the same stack with a layer of HfO₂, less this stack's.", "check_against_measurements": "This method missed its check: for six elements, differences between mean shifts were 0.32 V off, where 0.25 was allowed and predicting no change gives 0.44. That supports a large change's direction, and not its size. The other quantities are unchecked. Measured with Sr alone, in other stacks: the most negative of five caps of unknown dose (Kirsch et al., Applied Physics Letters, 2008), whose shifts were 0.25 to 0.6 V in size (Sivasubramani et al., VLSI Symposium 2007).", "limits": "There is no silicon channel, gate metal or fixed charge, and the layer was put at the interface by hand. The potentials have no explicit long-range electrostatics. PET-MAD's energies favour large dipoles more than r²SCAN's do, so it probably exaggerates differences between layers. The slab's free faces can set its gap. The melt's height is fixed by an assumed volume for each oxide, which the added thickness mostly repeats.", "note": "This is one small glass. Its step scatters from glass to glass by 0.6 to 1.2 V, depending on the layer, so only the mean of many is a prediction. A state's shares are as the DFT code divides it among the atoms, and another division would give other shares.", "zero_of_the_shifts": "The blank only adds HfO₂ to HfO₂, which should shift nothing, yet its vacuum step lies 0.26 ± 0.05 V from that of the stack with no layer, for an unknown cause. So the zero of these shifts is unsure by about that much, and those from the blank were mostly more negative than the measured ones.", "threshold_shift_of_all_cells_V": {"mean": -1.016, "standard_error": 0.078, "cells": 127, "mean_from_the_stack_with_no_layer": -0.744}, "r2SCAN": {"vacuum_step_hafnia_less_silica_eV": -1.577, "slab_gap_eV": 3.772, "highest_filled_state_shares": {"Si": 0.04, "O": 0.95, "Hf": 0.0, "Mg": 0.0, "Sr": 0.01}, "lowest_empty_state_shares": {"Si": 0.0, "O": 0.4, "Hf": 0.6, "Mg": 0.0, "Sr": 0.0}, "threshold_shift_V": 0.185, "largest_force_left_eV_per_angstrom": 0.907, "dopants": {"Mg": {"effective_coordination_number": 4.2, "oxygen_bond_angstrom": 1.987, "share_of_its_oxygens_on_Si": 0.78, "share_of_its_oxygens_on_Hf": 0.33}, "Sr": {"effective_coordination_number": 5.74, "oxygen_bond_angstrom": 2.557, "share_of_its_oxygens_on_Si": 0.56, "share_of_its_oxygens_on_Hf": 0.52}}, "Si_O_Si_bridges": 42, "oxygens_on_one_Si": 12, "O_O_bonds": 0}, "structure_from_the_learned_potentials": {"cell_angstrom": [10.5, 10.5, 29.0], "elements": "Si O O O O O O O O O Si Si O Si O O O O O Si O O Si Si Si O O Si O O O O O Si Si Si Si O O O Si O Si O O Si O Si O O O O O O O Si Si O O Si O Si Si O O Si O O O O O Si Hf Hf O Hf Hf O O O Hf O Hf O O O O O O O O O O O Hf Hf O O O O O O O O O O O Hf O O O Hf O Hf Hf O Hf O O Hf O Hf Hf O O Hf O O Hf O O Hf Hf O Hf O O O Hf O Hf O O Hf O Mg O O O Sr Sr O Sr O Sr Sr Mg O O Sr", "tags": "0100100000001111101000011001101000111101010101101010101100100110000111101112121222122222222111221122211212211212121112121222111221112121111212211111111111111111", "positions_angstrom": [[1.001, 0.464, 6.438], [0.89, 9.013, 10.059], [0.733, 9.462, 5.812], [10.414, 1.648, 6.097], [1.212, 9.275, 16.712], [9.079, 9.995, 8.776], [3.467, 5.588, 7.651], [7.79, 6.24, 5.45], [2.524, 7.428, 5.825], [0.857, 7.606, 7.763], [3.625, 1.691, 6.902], [9.263, 5.832, 6.033], [10.488, 10.035, 12.719], [6.518, 9.132, 12.102], [4.993, 1.689, 10.489], [8.617, 4.003, 12.369], [6.76, 5.769, 11.928], [1.061, 4.887, 8.0], [3.734, 8.832, 16.388], [0.24, 6.236, 8.393], [2.949, 3.075, 7.389], [9.174, 3.035, 8.13], [0.988, 7.881, 6.161], [8.269, 5.365, 11.514], [2.824, 5.237, 11.136], [4.939, 6.402, 5.502], [7.831, 2.153, 6.072], [10.427, 0.993, 12.096], [10.484, 6.533, 9.942], [4.55, 7.909, 7.583], [4.343, 9.704, 10.267], [6.599, 3.22, 8.13], [0.977, 0.293, 8.044], [2.572, 4.368, 8.263], [7.954, 2.591, 11.955], [0.117, 10.277, 9.315], [1.028, 7.501, 10.731], [7.399, 9.158, 10.712], [10.41, 6.859, 5.441], [4.317, 5.529, 11.695], [3.802, 6.824, 6.618], [7.854, 2.345, 10.355], [9.294, 2.764, 6.506], [8.153, 4.815, 9.933], [5.089, 1.95, 6.234], [5.497, 6.562, 11.371], [2.829, 4.201, 9.857], [7.906, 3.385, 9.107], [0.125, 0.936, 10.463], [3.947, 0.714, 8.136], [5.768, 0.009, 12.536], [9.305, 6.053, 7.657], [1.075, 1.817, 12.856], [6.349, 5.993, 7.612], [2.429, 6.701, 10.469], [5.255, 1.523, 12.072], [7.565, 9.588, 9.106], [6.233, 4.165, 5.676], [0.977, 7.689, 12.301], [6.339, 5.727, 6.006], [6.504, 0.295, 8.88], [4.915, 0.401, 9.416], [2.28, 8.706, 15.56], [2.498, 0.951, 5.991], [7.126, 8.416, 8.087], [6.422, 2.822, 6.543], [9.533, 4.225, 5.781], [9.201, 6.475, 12.156], [5.638, 6.979, 9.841], [3.965, 1.702, 12.995], [5.366, 7.952, 12.234], [5.906, 7.376, 8.318], [2.023, 1.496, 19.818], [8.896, 0.895, 19.519], [8.678, 8.929, 17.458], [8.822, 6.94, 23.131], [5.401, 5.593, 19.316], [1.819, 8.194, 21.546], [1.768, 4.495, 17.86], [1.822, 0.22, 21.741], [3.571, 9.607, 22.03], [5.321, 8.195, 21.548], [7.913, 8.932, 15.319], [0.074, 5.79, 23.554], [3.571, 2.984, 23.501], [8.822, 5.468, 21.744], [0.072, 8.23, 23.503], [5.32, 2.944, 21.545], [7.067, 2.982, 23.5], [7.071, 8.233, 23.506], [3.573, 0.544, 23.555], [3.223, 3.248, 15.373], [3.516, 5.228, 19.963], [7.274, 6.733, 19.017], [3.572, 4.355, 22.03], [0.072, 9.605, 22.032], [9.417, 1.229, 17.625], [4.873, 4.81, 17.562], [0.072, 2.982, 23.499], [7.07, 0.543, 23.559], [1.822, 2.945, 21.545], [5.36, 10.0, 18.167], [7.178, 1.874, 19.116], [3.572, 5.793, 23.557], [8.929, 4.13, 17.862], [8.821, 8.195, 21.548], [5.323, 0.219, 21.74], [0.021, 8.6, 18.204], [3.727, 2.492, 19.471], [5.32, 5.469, 21.741], [2.046, 4.648, 12.416], [7.071, 9.605, 22.034], [7.34, 0.292, 15.47], [1.823, 6.94, 23.128], [3.461, 3.257, 17.283], [0.102, 4.624, 20.001], [6.851, 8.545, 18.31], [8.82, 0.218, 21.745], [4.906, 7.474, 18.658], [5.322, 1.69, 23.128], [6.969, 4.47, 19.951], [8.821, 1.691, 23.13], [5.321, 6.94, 23.13], [7.07, 5.794, 23.554], [10.171, 6.749, 18.771], [5.34, 1.242, 19.201], [9.682, 8.227, 14.84], [0.072, 0.543, 23.555], [1.823, 1.692, 23.128], [10.439, 2.932, 15.738], [10.461, 9.816, 19.764], [3.593, 8.883, 18.372], [7.07, 4.356, 22.03], [2.244, 7.161, 15.15], [0.072, 4.356, 22.029], [3.336, 10.326, 19.792], [2.457, 9.887, 14.483], [5.059, 1.943, 17.295], [8.758, 5.346, 19.361], [1.824, 5.47, 21.738], [0.126, 2.982, 17.61], [3.568, 8.234, 23.5], [8.821, 2.944, 21.546], [1.645, 5.779, 19.377], [7.373, 9.813, 19.853], [2.536, 2.976, 13.438], [0.102, 1.997, 19.734], [2.022, 7.67, 18.696], [6.508, 7.913, 16.298], [4.578, 6.496, 15.726], [7.528, 2.416, 16.598], [7.589, 8.797, 13.271], [0.483, 5.891, 13.91], [8.927, 1.472, 12.549], [0.252, 0.593, 15.06], [4.731, 0.5, 15.198], [9.568, 8.335, 12.834], [6.463, 2.497, 12.591], [1.923, 1.792, 17.786], [2.65, 9.853, 12.032]]}, "structure_after_r2SCAN": {"cell_angstrom": [10.5, 10.5, 29.0], "elements": "Si O O O O O O O O O Si Si O Si O O O O O Si O O Si Si Si O O Si O O O O O Si Si Si Si O O O Si O Si O O Si O Si O O O O O O O Si Si O O Si O Si Si O O Si O O O O O Si Hf Hf O Hf Hf O O O Hf O Hf O O O O O O O O O O O Hf Hf O O O O O O O O O O O Hf O O O Hf O Hf Hf O Hf O O Hf O Hf Hf O O Hf O O Hf O O Hf Hf O Hf O O O Hf O Hf O O Hf O Mg O O O Sr Sr O Sr O Sr Sr Mg O O Sr", "tags": "0100100000001111101000011001101000111101010101101010101100100110000111101112121222122222222111221122211212211212121112121222111221112121111212211111111111111111", "positions_angstrom": [[1.001, 0.464, 6.438], [0.872, 8.991, 10.012], [0.733, 9.462, 5.812], [10.414, 1.648, 6.097], [1.511, 9.102, 16.477], [9.079, 9.995, 8.776], [3.467, 5.588, 7.651], [7.79, 6.24, 5.45], [2.524, 7.428, 5.825], [0.857, 7.606, 7.763], [3.625, 1.691, 6.902], [9.263, 5.832, 6.033], [10.429, 9.995, 12.733], [6.671, 9.115, 12.081], [4.976, 1.66, 10.477], [8.631, 3.966, 12.341], [6.699, 5.644, 11.892], [1.061, 4.887, 8.0], [3.703, 8.202, 15.762], [0.24, 6.236, 8.393], [2.949, 3.075, 7.389], [9.174, 3.035, 8.13], [0.988, 7.881, 6.161], [8.243, 5.338, 11.504], [2.82, 5.281, 11.073], [4.939, 6.402, 5.502], [7.831, 2.153, 6.072], [10.361, 0.936, 12.085], [10.432, 6.518, 9.938], [4.55, 7.909, 7.583], [4.378, 9.654, 10.212], [6.599, 3.22, 8.13], [0.977, 0.293, 8.044], [2.572, 4.368, 8.263], [7.928, 2.566, 11.935], [0.101, 10.258, 9.293], [0.997, 7.481, 10.699], [7.472, 9.1, 10.671], [10.41, 6.859, 5.441], [4.228, 5.691, 11.806], [3.802, 6.824, 6.618], [7.839, 2.33, 10.339], [9.294, 2.764, 6.506], [8.156, 4.81, 9.925], [5.089, 1.95, 6.234], [5.51, 6.577, 11.375], [2.938, 4.217, 9.833], [7.906, 3.385, 9.107], [0.1, 0.891, 10.46], [3.947, 0.714, 8.136], [5.92, -0.0, 12.441], [9.305, 6.053, 7.657], [1.057, 1.77, 12.758], [6.349, 5.993, 7.612], [2.395, 6.7, 10.358], [5.282, 1.468, 12.049], [7.565, 9.588, 9.106], [6.233, 4.165, 5.676], [0.965, 7.632, 12.256], [6.339, 5.727, 6.006], [6.504, 0.295, 8.88], [4.924, 0.384, 9.395], [2.199, 8.355, 15.088], [2.498, 0.951, 5.991], [7.126, 8.416, 8.087], [6.422, 2.822, 6.543], [9.533, 4.225, 5.781], [9.136, 6.432, 12.229], [5.621, 6.949, 9.839], [3.955, 1.55, 12.939], [5.519, 7.952, 12.248], [5.906, 7.376, 8.318], [1.619, 1.133, 19.203], [8.604, 0.435, 18.669], [8.302, 9.119, 17.355], [8.446, 6.649, 22.539], [5.056, 5.432, 18.852], [1.443, 7.903, 20.955], [1.465, 4.309, 17.397], [1.446, -0.072, 21.15], [3.195, 9.315, 21.438], [4.945, 7.903, 20.957], [7.797, 9.074, 15.232], [-0.302, 5.499, 22.963], [3.195, 2.692, 22.91], [8.446, 5.176, 21.153], [-0.305, 7.939, 22.912], [4.944, 2.652, 20.953], [6.691, 2.691, 22.909], [6.695, 7.941, 22.914], [3.197, 0.252, 22.963], [3.096, 3.601, 14.983], [3.162, 4.914, 19.398], [6.904, 6.564, 18.586], [3.196, 4.064, 21.438], [-0.305, 9.314, 21.441], [9.154, 1.173, 16.875], [4.644, 4.612, 17.101], [-0.304, 2.69, 22.908], [6.694, 0.252, 22.968], [1.446, 2.654, 20.954], [4.896, 9.792, 17.506], [6.877, 1.574, 18.461], [3.196, 5.501, 22.966], [8.55, 4.052, 17.243], [8.444, 7.903, 20.957], [4.947, -0.073, 21.149], [-0.227, 8.294, 17.436], [3.352, 2.132, 18.969], [4.944, 5.178, 21.15], [2.005, 4.584, 12.253], [6.695, 9.314, 21.443], [6.941, 0.267, 15.219], [1.447, 6.648, 22.537], [3.183, 3.121, 16.889], [-0.292, 4.342, 19.383], [6.366, 8.332, 17.88], [8.444, -0.073, 21.154], [4.516, 7.293, 18.231], [4.946, 1.399, 22.537], [6.615, 4.233, 19.363], [8.445, 1.399, 22.538], [4.945, 6.649, 22.539], [6.694, 5.502, 22.963], [9.783, 6.536, 18.153], [5.042, 0.927, 18.71], [9.771, 8.501, 15.254], [-0.304, 0.251, 22.964], [1.446, 1.4, 22.537], [10.398, 3.074, 15.279], [10.257, 9.532, 19.066], [3.145, 8.63, 17.723], [6.694, 4.064, 21.438], [1.836, 6.856, 14.751], [-0.304, 4.064, 21.438], [2.97, 9.978, 19.242], [2.372, 9.61, 14.106], [4.687, 1.748, 16.806], [8.383, 5.176, 18.814], [1.448, 5.178, 21.147], [-0.223, 2.942, 17.161], [3.191, 7.942, 22.909], [8.444, 2.653, 20.955], [1.293, 5.554, 18.909], [6.738, 9.697, 19.349], [2.557, 2.92, 13.184], [-0.298, 1.666, 19.099], [1.658, 7.35, 18.195], [6.42, 7.857, 15.894], [4.172, 5.893, 14.961], [7.047, 2.437, 16.17], [7.779, 8.778, 13.211], [0.259, 5.228, 13.786], [8.871, 1.431, 12.536], [0.455, 0.589, 14.998], [4.592, 0.008, 14.995], [9.726, 8.225, 12.968], [6.429, 2.526, 12.567], [1.578, 1.625, 17.172], [2.561, 9.985, 11.754]]}, "run_times": ["melt and quench of 2 cells with the learned potential PET-MAD, 64 runs (160 atoms): 2,063 to 6,401 s each on 4 vCPUs (AMD EPYC, Intel Xeon).", "r²SCAN relaxation, 127 runs (160 atoms): 87 to 799 s each on 16 vCPUs (AMD EPYC, Intel Xeon).", "HSE06 single point, 4 runs (160 atoms): 402 to 529 s each on 16 vCPUs (AMD EPYC)."]}